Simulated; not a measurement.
{"formula": "BaSr2Cr2O8", "space_group": "C2", "property": "electric field gradients and quadrupole couplings", "method": {"name": "r²SCAN+U (U = 1 eV on Cr)", "program": "dft", "known_error": "In our tests on 74 crystals, none a known magnet or with a U, 83 quadrupole couplings lay typically 10% from the measured ones, but small ones can be far off, and in four salts with nearly degenerate d orbitals Fe's Mössbauer splittings were mostly 1.6 to 3 times too large."}, "notes": ["The gradients are for atoms at rest. Vzz is the tensor's principal value of largest size. A coupling is the size of eQVzz/h, for the isotope's tabulated quadrupole moment Q (Stone, IAEA, INDC(NDS)-0833, 2021). A site's number counts its element's sites in the structure's order.", "The gradients are those of the magnetic state, whose order, uneven filling of the orbitals or slight distortion can give a site a gradient or an asymmetry that the structure's symmetry forbids. Where it makes a site's atoms differ, the largest is given. An NQR line leaves out the hyperfine field of that order, which would split it.", "The remaining notes are on the crystal's structure and ground state.", "r²SCAN+U can choose the wrong magnetic order, or give one to a crystal that really has none.", "With a U, an order of the d orbitals can distort a crystal far more than it really does."], "caution": "The crystal's structure or ground state is in some doubt; see the notes after the results.", "values": {"sites": {"Ba": {"Vzz_1e21_V_per_m2": -22.3, "asymmetry": 0.02, "isotope": "137Ba", "quadrupole_coupling_size_MHz": 127, "highest_NQR_line_MHz": 63.7}, "Sr": {"Vzz_1e21_V_per_m2": -5.86, "asymmetry": 0.18, "isotope": "87Sr", "quadrupole_coupling_size_MHz": 43.2, "highest_NQR_line_MHz": 7.19}, "Cr": {"Vzz_1e21_V_per_m2": 8.38, "asymmetry": 0.56, "isotope": "53Cr", "quadrupole_coupling_size_MHz": 30.4, "highest_NQR_line_MHz": 16.0}, "O1": {"Vzz_1e21_V_per_m2": -5.0, "asymmetry": 0.38, "Vzz_axis": "at 88° to its shortest bond (to Cr)", "isotope": "17O", "quadrupole_coupling_size_MHz": 3.1, "highest_NQR_line_MHz": 0.904}, "O2": {"Vzz_1e21_V_per_m2": 3.95, "asymmetry": 0.66, "Vzz_axis": "towards a neighbouring Cr", "isotope": "17O", "quadrupole_coupling_size_MHz": 2.45, "highest_NQR_line_MHz": 0.685}, "O3": {"Vzz_1e21_V_per_m2": -3.87, "asymmetry": 0.67, "Vzz_axis": "at 90° to its shortest bond (to Cr)", "isotope": "17O", "quadrupole_coupling_size_MHz": 2.39, "highest_NQR_line_MHz": 0.669}, "O4": {"Vzz_1e21_V_per_m2": -4.9, "asymmetry": 0.52, "Vzz_axis": "at 88° to its shortest bond (to Cr)", "isotope": "17O", "quadrupole_coupling_size_MHz": 3.03, "highest_NQR_line_MHz": 0.867}}}, "structure": {"cell": {"a": 9.695, "b": 5.607, "c": 7.567, "beta": 115.17}, "sites": [["Ba", "2a", 0, 0, 0], ["Sr", "4c", 0.2042, 0.0135, 0.6134], ["Cr", "4c", 0.0916, 0.511, 0.7741], ["O", "4c", 0.0181, 0.2647, 0.3136], ["O", "4c", 0.0205, 0.7559, 0.3153], ["O", "4c", 0.1734, 0.5322, 0.0204], ["O", "4c", 0.2258, 0.5072, 0.6852]], "relaxed_in": "r²SCAN+U (U = 1 eV on Cr)", "starting_structure": "a calculated one, made by putting other elements into a structure from the Materials Project or the Crystallography Open Database and relaxing it with the learned potential PET-OMat"}, "ground_state": {"method": "r²SCAN+U", "program": "dft", "energy_above_hull_meV_per_atom": 1, "magnetic_order": "ferromagnetic", "kind_of_order_is_decided_in_this_method": false}, "notes_on_the_results": {"notes": ["By Löwdin's projections, O1's p orbital along the axis of Vzz holds 1.71 electrons, and the two across it 1.57 each on average; O2's p orbital along the axis of Vzz holds 1.53 electrons, and the two across it 1.66 each on average; O4's p orbital along the axis of Vzz holds 1.71 electrons, and the two across it 1.57 each on average. These counts move charge from anions to cations, so they compare only between sites with like neighbours, and to about 0.03 electron. In our tests an imbalance of under 0.2 electron followed the gradient poorly.", "The remaining notes are on the crystal's structure and ground state.", "The crystal's relaxation began in space group R-3m with 13 atoms in the primitive cell, and didn't keep that symmetry.", "The magnetic order is undecided, since the lowest states are too close to rank with confidence.", "The gap depends on the order: in r²SCAN+U and on the same k-points, another state, with opposed spins and no net moment, has a gap that is 0.12 eV wider.", "The electrons with a U may settle in several states, and this is the lowest that a search found in this cell.", "In our tests on oxides of tetravalent or pentavalent Cr, so narrow a gap in r²SCAN with a U was typically a quarter of HSE06's. So it may be several times too narrow, though the only one that we could set against measurement was too wide."]}, "run_times": {"this_property": ["r²SCAN+U single point with electric field gradients (13 atoms, 240 k-points, spin-polarised): 29 s on 16 vCPUs (AMD EPYC).", "r²SCAN+U single point (13 atoms, 240 k-points, spin-polarised): 35 s on 16 vCPUs (AMD EPYC).", "Together these used 17 vCPU-minutes."]}}